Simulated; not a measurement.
{"formula": "SnGeTe2", "space_group": "Pnma", "property": "barrier to an ion's migration", "of": {"ion": "Sn", "charge": 2, "mechanism": "interstitial", "path": "the easiest"}, "method": {"name": "a search for hops in the learned potential PET-MAD, which gave no path to be calculated in r²SCAN+rVV10", "program": "UPET 0.3.1 and ASE 3.30", "known_error": "For insulators' own interstitials we have compared only four barriers with measurements, and plain r²SCAN was 0.2 to 0.4 eV too low for F in three fluorites, and 0.06 for Ag in AgBr."}, "notes": ["Within one search, any second potential only recalculates the energies, with no atom moved, and its figures aren't given here.", "The values leave out spin–orbit coupling."], "caution": "The crystal's structure or ground state is in some doubt; see the notes after the results.", "structure": {"cell": {"a": 6.444, "b": 4.175, "c": 19.996}, "sites": [["Sn", "4c", 0.156, 0.25, 0.057], ["Ge", "4c", 0.3279, 0.25, 0.8365], ["Te", "4c", 0.1172, 0.25, 0.4266], ["Te", "4c", 0.3943, 0.25, 0.6592]], "relaxed_in": "r²SCAN+rVV10", "starting_structure": "a calculated one from the Alexandria database"}, "values": {"barrier_eV": null}, "ground_state": {"method": "r²SCAN+rVV10", "program": "dft", "energy_above_hull_meV_per_atom": 109, "magnetic_order": "none"}, "notes_on_the_results": {"notes": ["No barrier is given, since the perfect crystal is unstable in the learned potential PET-MAD: relaxed from small random shifts, its atoms end up to 1.2 Å from their sites, and its energy falls by 25 meV per atom, which is too far for the search to follow hops between those sites. That rests on structures that the potential relaxed and DFT didn't.", "The remaining notes are on the crystal's structure and ground state.", "Another structure of this formula, one from Alexandria in space group R-3m, lies 73 meV per atom below the crystal.", "In r²SCAN+rVV10, a gap as narrow as this crystal's is often half the real one, or less."]}, "run_times": {"this_property": ["The learned potential PET-MAD, relaxations and nudged elastic bands for an interstitial's hops, unfinished (65 atoms): 65 s on 16 vCPUs (AMD EPYC)."]}}